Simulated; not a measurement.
{"material": "Al0.75Sc0.25N with Ga on 25% of the cation sites, stress-free", "series": ["Al0.75Sc0.25N with n Ga on cation sites, in a cell of 48 formula units, stress-free: the number n changes", "Wurtzites with 12 Ga on cation sites, in a cell of 48 formula units, stress-free: the host changes"], "method": "Plane-wave PAW DFT in our DFT code, with static nuclei, in a neutral periodic cell of 48 formula units, Al24Sc12Ga12N48. Structures were searched with the learned potential PET-MAD, which also proposed the steps, and relaxed on r²SCAN+rVV10's forces at the k-point (¼, ¼, ¼). Values in r²SCAN, PBEsol and LDA are each relaxed again in that functional, on its own lattice, and HSE06's are single points on the r²SCAN+rVV10 structures. Energies, gaps and charges are taken on four k-points that include Γ, after a search for lower electronic states, which also tries spin in the main method, and in the others if the gap is narrow. A gap is between the last filled and the first empty level there, a defect's included. The smooth cutoff is centred at 570 eV, or 510 eV in HSE06. The cell's size and c/a are free, and it keeps its hexagonal shape. The cations are in one fixed quasi-random arrangement. Coordinations are Hoppe's effective ones, with their weighted bond lengths. The dopants' and vacancies' sites aren't searched again in the reversed state, so it can differ in energy. Uniform reversal is a climbing elastic band on which the columns of atoms along c are held in step. The atoms are otherwise free. A barrier is its top over the starting state. That top wasn't tested for a second unstable direction, so a lower way may lie beside it. The polarisation is half the charge that a reversal moves along c, by Berry phases. Those phases, and the images' and the reversed state's energies, are at (¼, ¼, ¼). The steepest slope is the field along c at which the band's own path would run downhill throughout. Nothing is relaxed in a field, so it only estimates the intrinsic coercive field. Real films switch by nuclei and moving walls, at lower fields. The free path holds no atoms, and its barrier depends on the cell's size. It was searched with PET-MAD, on which its way between the saddles rests. The other methods have only the saddle that is highest in the main one.", "known_errors": ["The checks against measurements give mean differences, for r²SCAN+rVV10 unless another method is named. Our marks were set beforehand. A value's is in brackets, and changes between compositions or stresses have to be within 50% of their size, with 80% going the right way.", "The polarisation, against the remanent one of AlScN, AlBN, AlYN, AlGdN, GaScN and ZnMgO films: 7% off on 15 values (mark 10%); the changes are 37% off; 6 of 6 go the right way. This met our marks.", "The steepest slope of a uniform reversal's energy against its polarisation, in stress-free cells, against alloy films' coercive fields: 4.0 times as large on 9 values (mark 50%). This missed our marks. In clamped AlScN it's 6 times. Films switch by nuclei and moving walls.", "That slope's relative changes, against those of coercive fields: the changes are 39% off; 12 of 14 go the right way. This met our marks.", "Barriers have no measured values. Other dopants weren't checked, nor the effects of vacancies.", "VASP's r²SCAN+rVV10 differs by 1% on 6 barriers (of 228 meV per formula unit on average).", "In undoped crystals, on 24 barriers (of 409 meV per formula unit on average), the differences from the RPA are 3% for r²SCAN+rVV10, 4% for r²SCAN, 8% for PBEsol, 4% for LDA and 2% for HSE06.", "The free path is searched twice, the second time harder, and the lower sound one is kept. ", "Our DFT code warns that the Berry phases' mesh is coarse, but 2×2×4 k-points changed 7 polarisations by 0.2% at most.", "Another quasi-random arrangement of the dopants changed 12 uniform barriers by 4% on average, and 19 meV per formula unit at most."], "starting_state": {"r²SCAN+rVV10": {"a_A": 3.232, "c_A": 5.076, "c_over_a": 1.57, "mean_u": 0.3873, "least_and_most_buckling_of_a_column_A": [0.38, 0.66], "volume_per_cation_site_A3": 22.96, "by_element": {"Al": {"coordination": 4.0, "bond_A": 1.9, "bader_charge_e": 2.49}, "Ga": {"coordination": 4.0, "bond_A": 1.957, "bader_charge_e": 1.65}, "Sc": {"coordination": 4.0, "bond_A": 2.073, "bader_charge_e": 1.89}, "N": {"coordination": 3.8, "bond_A": 1.944, "bader_charge_e": -2.13}}}, "gap_eV": {"r²SCAN+rVV10": 3.84, "HSE06": 4.62}}, "uniform_reversal": {"by the layered hexagonal structure": {"motion": "Each buckled layer flattens, and buckles the other way.", "barrier_meV_per_formula_unit": {"r²SCAN+rVV10": 186.3, "r²SCAN": 197.4, "PBEsol": 152.8, "LDA": 149.0, "HSE06": 187.5}, "polarisation_uC_per_cm2": {"r²SCAN+rVV10": 119.8, "r²SCAN": 119.9, "PBEsol": 119.3, "LDA": 120.9}, "steepest_slope_as_a_field_there_and_back_MV_per_cm": {"r²SCAN+rVV10": [22.2, 22.0], "r²SCAN": [23.2, 23.2], "PBEsol": [18.6, 18.5], "LDA": [18.6, 18.4]}, "reversed_state's_energy_meV_per_formula_unit": {"r²SCAN+rVV10": 3.6, "r²SCAN": 3.6, "PBEsol": 2.9, "LDA": 3.1}, "r²SCAN+rVV10": {"anions'_mean_travel_against_the_cations_A": 1.145, "effective_charge_of_an_anion_over_that_travel_e": -3.0, "images": {"charge_switched_uC_per_cm2": [0.0, 7.1, 16.8, 30.5, 51.2, 81.1, 122.8, 161.3, 189.2, 208.9, 222.5, 232.4, 239.5], "energy_meV_per_formula_unit": [0.0, 9.8, 37.9, 81.3, 133.9, 174.7, 186.0, 174.0, 134.3, 84.2, 41.7, 13.5, 3.6], "largest_force_left_eV_per_A": 0.03}}, "top": {"r²SCAN+rVV10": {"a_A": 3.402, "c_A": 4.352, "c_over_a": 1.279, "mean_u": 0.5026, "least_and_most_buckling_of_a_column_A": [-0.01, 0.0], "volume_per_cation_site_A3": 21.8, "by_element": {"Al": {"coordination": 4.4, "bond_A": 1.966, "bader_charge_e": 2.51}, "Ga": {"coordination": 4.4, "bond_A": 2.001, "bader_charge_e": 1.7}, "Sc": {"coordination": 4.8, "bond_A": 2.11, "bader_charge_e": 1.89}, "N": {"coordination": 4.4, "bond_A": 2.005, "bader_charge_e": -2.15}}}, "gap_eV": {"r²SCAN+rVV10": 2.35, "HSE06": 3.22}}}}, "lowest_free_path_found": {"search": "PET-MAD relaxed 10 paths, towards 1 reversed state. The one that was kept, by its r²SCAN+rVV10 top, began as the route by the layered hexagonal structure, taken by single columns. It has 18 high summits in PET-MAD, of which r²SCAN+rVV10 refined 2.", "barrier_meV_per_formula_unit": {"r²SCAN+rVV10": 83.0, "r²SCAN": 80.6, "PBEsol": 78.8, "LDA": 81.7, "HSE06": 79.5}, "r²SCAN+rVV10": {"barrier_eV_per_cell": 3.98, "barrier_over_the_lowest_uniform_one": 0.45, "columns_at_the_top": {"under a fifth of the way": 15, "on their way": 2, "over four fifths of the way": 7}}, "top": {"r²SCAN+rVV10": {"a_A": 3.257, "c_A": 5.058, "c_over_a": 1.553, "mean_u": 0.4655, "least_and_most_buckling_of_a_column_A": [-0.65, 0.66], "volume_per_cation_site_A3": 23.23, "by_element": {"Al": {"coordination": 3.9, "bond_A": 1.896, "bader_charge_e": 2.5}, "Ga": {"coordination": 3.8, "bond_A": 1.948, "bader_charge_e": 1.65}, "Sc": {"coordination": 4.0, "bond_A": 2.079, "bader_charge_e": 1.89}, "N": {"coordination": 3.8, "bond_A": 1.94, "bader_charge_e": -2.13}}}, "gap_eV": {"r²SCAN+rVV10": 3.24, "HSE06": 4.02}}}, "changes": {"from": "AlN with Sc on 25% of the cation sites, stress-free", "the barrier to uniform reversal by the layered hexagonal structure, in meV per formula unit": {"r²SCAN+rVV10": 68.9, "r²SCAN": 70.6, "PBEsol": 67.4, "LDA": 69.2, "HSE06": 72.2, "methods_agree_on_the_sign": "yes"}, "the barrier on the lowest free path found, in meV per formula unit": {"r²SCAN+rVV10": 7.8, "r²SCAN": 7.4, "PBEsol": 7.4, "LDA": 8.3, "HSE06": 7.2, "methods_agree_on_the_sign": "yes"}, "the polarisation that reverses by the layered hexagonal structure, in μC/cm²": {"r²SCAN+rVV10": 2.9, "r²SCAN": 2.6, "PBEsol": 3.7, "LDA": 4.3, "methods_agree_on_the_sign": "yes"}}, "r²SCAN+rVV10_structure_at_the_top_by_the_layered_hexagonal_structure": {"cell_A": [[10.205, 0.0, 0.0], [0.0, 11.783, 0.0], [0.0, 0.0, 8.703]], "fractional_positions": {"Al": "0.9981 0.0044 0.9669; 0.9986 0.1641 0.2226; 0.1634 0.4146 0.2185; 0.9972 0.0016 0.4745; 0.9943 0.1665 0.7192; 0.9979 0.4999 0.9704; 0.1595 0.9208 0.2242; 0.9957 0.5005 0.4702; 0.1590 0.7533 0.4726; 0.9956 0.6664 0.7185; 0.1586 0.9183 0.7178; 0.3282 0.1699 0.2218; 0.4988 0.4133 0.2241; 0.3313 0.4980 0.9736; 0.5046 0.7471 0.9679; 0.5026 0.9182 0.2219; 0.5052 0.7518 0.4744; 0.5049 0.9153 0.7207; 0.8376 0.2494 0.9726; 0.6720 0.1633 0.2244; 0.8345 0.2481 0.4702; 0.8368 0.7497 0.9659; 0.6713 0.4991 0.4701; 0.8394 0.9164 0.7205", "Ga": "0.1572 0.2527 0.9734; 0.1559 0.2508 0.4677; 0.1565 0.4168 0.7221; 0.0017 0.6683 0.2218; 0.5055 0.2480 0.4694; 0.6723 0.9974 0.4710; 0.6737 0.1623 0.7215; 0.8375 0.4154 0.7192; 0.6705 0.5031 0.9729; 0.8409 0.9195 0.2202; 0.8369 0.7517 0.4729; 0.6755 0.6709 0.7189", "Sc": "0.1561 0.7515 0.9708; 0.3302 0.9967 0.9728; 0.5055 0.2506 0.9794; 0.3328 0.9957 0.4693; 0.3263 0.1703 0.7194; 0.5074 0.4176 0.7218; 0.3343 0.6686 0.2219; 0.3272 0.4945 0.4694; 0.3323 0.6711 0.7205; 0.6749 0.9957 0.9722; 0.8344 0.4129 0.2220; 0.6703 0.6694 0.2226", "N": "0.0024 0.0048 0.2237; 0.1599 0.2487 0.2218; 0.9938 0.1628 0.4734; 0.1495 0.4138 0.4626; 0.9997 0.0045 0.7205; 0.1475 0.2544 0.7224; 0.9940 0.1656 0.9713; 0.1621 0.4210 0.9807; 0.0079 0.5055 0.2221; 0.1591 0.7598 0.2282; 0.0009 0.6634 0.4794; 0.1517 0.9142 0.4722; 0.9981 0.5039 0.7210; 0.1521 0.7569 0.7174; 0.9870 0.6579 0.9634; 0.1520 0.9236 0.9726; 0.3321 0.9999 0.2235; 0.5010 0.2464 0.2257; 0.3295 0.1749 0.4652; 0.5105 0.4145 0.4690; 0.3319 0.9890 0.7210; 0.5109 0.2426 0.7241; 0.3232 0.1727 0.9790; 0.5002 0.4264 0.9788; 0.3318 0.4871 0.2190; 0.5019 0.7612 0.2253; 0.3319 0.6773 0.4732; 0.5107 0.9116 0.4738; 0.3232 0.4937 0.7273; 0.5115 0.7550 0.7198; 0.3415 0.6628 0.9724; 0.5023 0.9050 0.9716; 0.6675 0.9983 0.2249; 0.8366 0.2386 0.2269; 0.6725 0.1650 0.4641; 0.8347 0.4146 0.4730; 0.6709 0.9959 0.7207; 0.8351 0.2482 0.7187; 0.6827 0.1696 0.9846; 0.8379 0.4128 0.9702; 0.6567 0.4944 0.2301; 0.8449 0.7571 0.2165; 0.6678 0.6656 0.4737; 0.8394 0.9175 0.4802; 0.6800 0.5066 0.7160; 0.8391 0.7541 0.7249; 0.6705 0.6706 0.9702; 0.8494 0.9103 0.9628"}}, "run_times": ["one route's r²SCAN+rVV10 relaxations and elastic bands in our DFT code, with starts and steps from PET-MAD (96 atoms): 848 s on 8 vCPUs (Intel Xeon).", "a search for paths with PET-MAD, and its r²SCAN+rVV10 saddles in our DFT code, 2 runs (96 atoms): 3,838 to 9,085 s each on 8 vCPUs (AMD EPYC, Intel Xeon).", "r²SCAN+rVV10 single points in our DFT code, with a search for lower electronic states and Bader charges (96 atoms): 2,016 s on 8 vCPUs (Intel Xeon).", "the phases, bands and saddle relaxed again in r²SCAN, in our DFT code, with steps from PET-MAD (96 atoms): 483 s on 8 vCPUs (Intel Xeon).", "r²SCAN single points in our DFT code, with a search for lower electronic states (96 atoms): 473 s on 8 vCPUs (Intel Xeon).", "the phases, bands and saddle relaxed again in PBEsol, in our DFT code, with steps from PET-MAD (96 atoms): 357 s on 8 vCPUs (Intel Xeon).", "PBEsol single points in our DFT code, with a search for lower electronic states (96 atoms): 157 s on 8 vCPUs (Intel Xeon).", "the phases, bands and saddle relaxed again in LDA, in our DFT code, with steps from PET-MAD (96 atoms): 547 s on 8 vCPUs (Intel Xeon).", "LDA single points in our DFT code, with a search for lower electronic states (96 atoms): 162 s on 8 vCPUs (Intel Xeon).", "HSE06 single points in our DFT code, with a search for lower electronic states (96 atoms): 1,007 s on 16 vCPUs (AMD EPYC).", "r²SCAN+rVV10 single points in our DFT code, with a search for lower electronic states and Berry phases (96 atoms): 891 s on 8 vCPUs (Intel Xeon).", "r²SCAN single points in our DFT code, with a search for lower electronic states and Berry phases (96 atoms): 693 s on 8 vCPUs (Intel Xeon).", "PBEsol single points in our DFT code, with a search for lower electronic states and Berry phases (96 atoms): 186 s on 8 vCPUs (Intel Xeon).", "LDA single points in our DFT code, with a search for lower electronic states and Berry phases (96 atoms): 146 s on 8 vCPUs (Intel Xeon)."]}